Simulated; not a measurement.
{"formula": "AgMnCl3", "space_group": "R-3", "property": "relaxed structure and formation energy", "method": {"name": "r²SCAN+U (U = 1.7 eV on Mn)", "program": "dft", "known_error": "On oxides and halides with a U in our tests, it missed measured formation enthalpies by 0.03 eV per atom and volumes by 1% on average. Its competing phases and elements may have used any of our builds. Put on one zero, their energies agreed within 0.13 meV per atom in nine of ten, but about one magnetic run in fifty ended in another state."}, "notes": ["A learned potential took the relaxation's first steps, and DFT finished it. No distortion of lower symmetry was looked for, except any that an order of spins or orbitals brings, so the crystal may be unstable against one.", "The hull is built from a list of measured and predicted phases of these elements, in the same method. Most of those were relaxed by a learned potential and then loosely by DFT, which in a few left the potential's cell as it was.", "The energies of the metals with a U, and of O₂, F₂ and Cl₂, each have a shift that is fitted to measured formation enthalpies.", "The formation energy is relative to fcc Ag, Mn's fitted energy and Cl₂'s fitted energy.", "Its gap is called direct or indirect in the zone of the magnetic cell, which is twice as large as the crystal's primitive cell and folds its bands.", "In our tests on five chlorides and bromides, the gap in r²SCAN with a U was up to 1.5 eV too narrow.", "r²SCAN+U can choose the wrong magnetic order, or give one to a crystal that really has none."], "values": {"formation_energy_eV_per_atom": -1.227, "energy_above_hull_meV_per_atom": 7, "band_gap_eV": 3.19, "gap_is_direct": true, "least_direct_gap_eV": 3.19, "density_g_per_cm3": 3.91, "volume_Å3_per_atom": 22.85, "magnetic_order": "antiferromagnetic", "kind_of_order_is_decided_in_this_method": true, "net_moment_μB_per_formula_unit": 0.0, "dimensions_of_bonding": 3, "is_polar": false, "nearest_neighbours_Å": {"Mn–Cl": 2.53, "Ag–Cl": 2.64}, "neighbours": {"Ag": "6 Cl (3 at 2.64 and 3 at 2.93 Å) [AgCl₆ octahedron, uneven bonds, angles 74 to 105°]", "Mn": "6 Cl (3 at 2.53 and 3 at 2.57 Å) [MnCl₆ octahedron, angles 83 to 95°]", "Cl": "2 Mn at 2.53 and 2.57 Å and 2 Ag at 2.64 and 2.93 Å"}, "shortest_distances_of_other_pairs_Å": {"Ag–Mn": 3.65, "Mn–Mn": 3.81, "Ag–Ag": 3.94}, "lowest_mixture_of_other_formulas": [{"formula": "MnCl2", "space_group": "R-3m", "share_of_atoms": 0.6, "formation_energy_eV_per_atom": -1.637, "structure_is_from": "the Materials Project"}, {"formula": "AgCl", "space_group": "Fm-3m", "share_of_atoms": 0.4, "formation_energy_eV_per_atom": -0.63, "structure_is_from": "the Materials Project"}], "energy_above_that_mixture_meV_per_atom": 7}, "structure": {"cell": {"a": 6.594, "c": 18.2}, "sites": [["Ag", "6c", 0, 0, 0.1384], ["Mn", "6c", 0, 0, 0.3392], ["Cl", "18f", 0.0094, 0.3709, 0.9204]], "relaxed_in": "r²SCAN+U (U = 1.7 eV on Mn)", "before_relaxation": {"source": "a calculated one, made by putting other elements into a structure from the Materials Project or the Crystallography Open Database and relaxing it with the learned potential PET-OMat", "space_group": "R-3", "cell": {"a": 6.587, "c": 18.564}, "sites": [["Ag", "6c", 0, 0, 0.1377], ["Mn", "6c", 0, 0, 0.338], ["Cl", "18f", 0.008, 0.371, 0.9218]]}}, "notes_on_the_results": {"notes": ["Through its 6 Cl, Ag shares a face with 1 Mn, edges with 3 Ag, and corners with 9 Mn. Through its 6 Cl, Mn shares a face with 1 Ag, edges with 3 Mn, and corners with 9 Ag.", "Another structure of this formula, one from Alexandria in space group C2/m, lies 5 meV per atom above the crystal, which counts as a tie, and its volume is about 4% larger.", "Occupations of the d shells' natural orbitals, out of 1 for each spin, with U = 1.7 eV on Mn: Mn, majority 1.00 × 3, 0.99 × 2 and minority 0.09 × 2, 0.02 × 3."]}, "run_times": {"relaxation_and_ground_state": ["r²SCAN+U single point, 6 runs (spin-polarised): from 13 s (10 atoms, 50 k-points, light settings) to 30 s (20 atoms, 25 k-points, light settings) on 4 vCPUs (Intel Xeon), summing to 2.0 min.", "r²SCAN+U single point, 4 runs (20 atoms, 32 k-points, spin-polarised, light settings): 7 to 27 s each on 16 vCPUs, summing to 55 s.", "r²SCAN+U relaxation, 3 runs (spin-polarised): from 10 s (10 atoms, 196 k-points, 2 steps) to 25 s (10 atoms, 50 k-points, 7 steps) on 16 vCPUs, summing to 45 s.", "r²SCAN+U single point with band energies, 2 runs (20 atoms, 98 k-points, spin-polarised): 25 s (bands at 3 k-points) and 33 s (bands at 50 k-points) on 16 vCPUs (Intel Xeon).", "Together these used 50 vCPU-minutes."]}}